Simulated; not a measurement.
{"formula": "LiVMoO6", "space_group": "Cm", "property": "spin–orbit splittings at the band edges", "method": {"name": "r²SCAN with spin–orbit coupling", "program": "dft", "known_error": "In our tests on 11 semiconductors with no atom heavier than tellurium, r²SCAN's split-off energies were typically 5% under the measured ones (in Carrier and Wei, arXiv:cond-mat/0403409), while its gaps are usually too narrow, and its spin splittings have had only one test against measurement (Sakano et al., arXiv:1205.3005)."}, "notes": ["The bands, and so the gap, were made self-consistent with spin–orbit coupling, with no atom moved.", "Coordinates of k are in the reciprocal axes of the conventional cell.", "The remaining notes are on the crystal's structure and ground state.", "In a chromate or an alkali metal's vanadate, the gap in r²SCAN can be too wide, as four were by 15 to 23% in our tests."], "structure": {"cell": {"a": 9.334, "b": 3.628, "c": 6.659, "beta": 111.86}, "sites": [["Li", "2a", 0, 0, 0], ["V", "2a", 0.2105, 0, 0.6869], ["Mo", "2a", 0.8356, 0, 0.3796], ["O", "2a", 0.0456, 0, 0.7294], ["O", "2a", 0.3325, 0, 0.4698], ["O", "2a", 0.3503, 0, 0.9207], ["O", "2a", 0.6821, 0, 0.1404], ["O", "2a", 0.7175, 0, 0.5991], ["O", "2a", 0.9951, 0, 0.306]], "relaxed_in": "r²SCAN", "starting_structure": "a calculated one from the Materials Project"}, "values": {"r²SCAN_gap_without_the_coupling_eV": 3.08, "r²SCAN_gap_with_the_coupling_eV": 3.05, "valence_top_at": "near k = (0.49, 0.49, −0.5)", "conduction_bottom_at": "near k = (0.59, 0.39, −0.65)", "valence_spin_splitting_meV": 0, "valence_spin_splitting_coefficient_α_eV_Å": "under 0.05", "conduction_spin_splitting_meV": 61}, "ground_state": {"method": "r²SCAN", "program": "dft", "energy_above_hull_meV_per_atom": 11, "magnetic_order": "none"}, "notes_on_the_results": {"notes": ["Without the coupling, neither edge is a threefold level that lies clear of the other bands, so no split-off energy is given.", "Spins at the valence edge: the band's two branches lie within 1 meV of each other. Near the zone-boundary point k = (0.5, 0.5, −0.5) they have no splitting that is linear in k, or one with a coefficient under 0.05 eV Å. The fit gives about 0.008, which is too small to be resolved here.", "Spins at the conduction edge: the band's two branches lie 61 meV apart. The edge is a valley away from the k-points at which time reversal makes them meet, so it has no linear coefficient. Of such points the band comes nearest to the edge at the zone-boundary point k = (0.5, 0.5, 0), 59 meV higher, near which its branches part by 2αk, with α of 0.19 eV Å roughly along [0 1 0] and next to nothing across it."]}, "run_times": {"this_property": ["r²SCAN+SOC single point with band energies (9 atoms, 100 k-points, with a search for the band edges over many further k-points): 11 s on 16 vCPUs (AMD EPYC)."]}}